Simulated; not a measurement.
{"formula": "NiAuF6", "space_group": "R-3", "property": "effective masses", "method": {"name": "r²SCAN+U without spin–orbit coupling or phonons, as the bare bands' conductivity masses, averaged over each edge's carriers at 300 K", "program": "The DFT code and BoltzTraP2 26.3.1"}, "notes": ["A carrier's mass is the harmonic mean over directions.", "The distance to the next band is the least at one k-point, among the states within 0.1 eV of the edge.", "The masses are averaged over magnetic domains.", "A density-of-states mass is that of one band with both spins which would hold as many carriers.", "Spin–orbit coupling on its heavy atoms can change the masses markedly.", "The moments are held in their order, which a real crystal may have lost at 300 K. Another order, even of nearly the same energy, can halve or double a heavy mass.", "These masses can depend strongly on the U, and with the same U two codes differed by a quarter in one of our tests. Real carriers in such a crystal may hop as small polarons, which are left out.", "Coordinates of k are in the reciprocal axes of the conventional cell.", "The remaining notes are on the crystal's structure and ground state.", "r²SCAN+U can choose the wrong magnetic order, or give one to a crystal that really has none."], "caution": "Some of these results are doubtful; see the notes after them.", "structure": {"cell": {"a": 4.987, "c": 13.967}, "sites": [["Ni", "3a", 0, 0, 0], ["Au", "3b", 0, 0, 0.5], ["F", "18f", 0.0029, 0.3497, 0.7488]], "relaxed_in": "r²SCAN+U (U = 2.4 eV on Ni)", "starting_structure": "a calculated one, made by putting other elements into a structure from the Materials Project or the Crystallography Open Database and relaxing it with the learned potential PET-OMat"}, "values": {"electron_mass_mₑ": 3.3, "electron_masses_by_direction_mₑ": {"in the ab plane": 4.6, "along c": 2.1}, "electron_density_of_states_mass_mₑ": 5.1, "effective_density_of_conduction_states_at_300_K_per_cm3": 2.9e+20, "conduction_bottom_at": "near k = (0.14, 0.21, 0.88)", "distance_to_the_next_conduction_band_of_its_spin_eV": 0.32, "distance_to_the_conduction_bottom_of_the_other_spin_eV": 0.03, "hole_mass_mₑ": 4.9, "hole_masses_by_direction_mₑ": {"in the ab plane": 5.8, "along c": 3.8}, "hole_density_of_states_mass_mₑ": 4.1, "effective_density_of_valence_states_at_300_K_per_cm3": 2.1e+20, "valence_top_at": "Γ", "distance_to_the_next_valence_band_of_its_spin_eV": 0.74, "distance_to_the_valence_top_of_the_other_spin_eV": 0.74}, "ground_state": {"method": "r²SCAN+U", "program": "dft", "energy_above_hull_meV_per_atom": 48, "magnetic_order": "ferrimagnetic"}, "notes_on_the_results": {"notes": ["The gap of these bands, 0.83 eV, is well under HSE06's, 1.94, but HSE06 can overstate the gaps of such compounds, so either may be the nearer.", "The remaining notes are on the crystal's structure and ground state.", "A distortion to a lower symmetry strains the crystal by up to 2.9% and shifts atoms by up to 0.08 Å, which is averaged out in the structure that is given.", "The crystal has moments on Au, which has no U, and in our tests on such compounds the gap in r²SCAN+U was typically a third of HSE06's."], "on_the_method": {"known_error": "We have no test on magnets or on bands as narrow as its electrons' and holes', whose masses depend strongly on the functional and the U, and whose real carriers often hop as small polarons."}}, "run_times": {"this_property": ["r²SCAN+U single point with band energies, 6 runs (8 atoms, 432 k-points, spin-polarised): from 14 s (bands at 1 k-point) to 29 s (bands at 320 k-points) on 16 vCPUs (AMD EPYC), summing to 2.0 min.", "BoltzTraP2, band interpolation and Boltzmann transport (8 atoms, 4 bands, 807 irreducible k-points): 21 s on 4 vCPUs (Intel Xeon).", "Together these used 34 vCPU-minutes."]}}